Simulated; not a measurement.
{"formula": "Sr2PtAu3Sn4", "space_group": "P-4m2", "property": "Mössbauer parameters", "of": {"nucleus": "119Sn"}, "method": {"name": "r²SCAN", "program": "dft", "known_error": "In our tests its isomer shifts missed 27 measured ones by 0.12 mm/s on average, and its splittings were typically a quarter off, and too large for tin(II)."}, "notes": ["The parameters are for atoms at rest. Velocities are for the γ ray of 23.87 keV. The splitting has the sign of eQVzz, for the excited level's tabulated quadrupole moment Q of −132 mb (Stone, IAEA, INDC(NDS)-0833, 2021). A site's number counts its element's sites in the structure's order.", "The isomer shift is against CaSnO₃ or SnO₂, from the density at the nucleus by a straight line that is fitted to the measured shifts of 27 sites. How well it ranks similar crystals hasn't been tested.", "Spin–orbit coupling is left out, which can move the gradients at and beside Pt, Au and Sn. In our tests it moved some heavy elements' by next to nothing, and Bi's in Bi₂Se₃ by over half."], "structure": {"cell": {"a": 4.712, "c": 11.144}, "sites": [["Sr", "2g", 0, 0.5, 0.2372], ["Pt", "1a", 0, 0, 0], ["Au", "1b", 0.5, 0.5, 0], ["Au", "2g", 0, 0.5, 0.6387], ["Sn", "1c", 0.5, 0.5, 0.5], ["Sn", "1d", 0, 0, 0.5], ["Sn", "2g", 0, 0.5, 0.8799]], "relaxed_in": "r²SCAN", "starting_structure": "a calculated one from the Alexandria database"}, "values": {"sites": {"Sn1": {"isomer_shift_mm_per_s": 2.19, "quadrupole_splitting_mm_per_s": 0.95, "Vzz_1e21_V_per_m2": -11.5, "asymmetry": 0, "Vzz_axis": "along c"}, "Sn2": {"isomer_shift_mm_per_s": 2.2, "quadrupole_splitting_mm_per_s": 0.93, "Vzz_1e21_V_per_m2": -11.2, "asymmetry": 0, "Vzz_axis": "along c"}, "Sn3": {"isomer_shift_mm_per_s": 1.73, "quadrupole_splitting_mm_per_s": 0.24, "Vzz_1e21_V_per_m2": -2.93, "asymmetry": 0.15, "Vzz_axis": "at right angles to c"}}, "mean_isomer_shift_mm_per_s": 1.96}, "ground_state": {"method": "r²SCAN", "program": "dft", "energy_above_hull_meV_per_atom": 35, "magnetic_order": "none"}, "notes_on_the_results": {"notes": ["By Löwdin's projections, Sn1's valence shell holds 1.54 s and 2.80 p electrons, of which the p orbital along the axis of Vzz holds 1.08 electrons, and the two across it 0.86 each on average; Sn2's valence shell holds 1.54 s and 2.80 p electrons, of which the p orbital along the axis of Vzz holds 1.08 electrons, and the two across it 0.86 each on average; Sn3's valence shell holds 1.42 s and 2.97 p electrons, of which the p orbital along the axis of Vzz holds 0.99 electrons, and the two across it 0.99 each on average. These counts move charge from anions to cations, so they compare only between sites with like neighbours, and to about 0.03 electron. In our tests such counts followed large changes of a gradient, but not always those of about 10%. In a few test crystals an s electron was worth about +3.6 mm/s of shift, and a p electron −0.4."]}, "run_times": {"this_property": ["r²SCAN single point with electric field gradients, 2 runs (10 atoms): 19 s (768 k-points) and 31 s (1,620 k-points) on 16 vCPUs (AMD EPYC).", "r²SCAN single point (10 atoms, 384 k-points): 36 s on 4 vCPUs (AMD EPYC).", "Together these used 16 vCPU-minutes."]}}